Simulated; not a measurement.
{"reaction": "[As(OH)₃] + C₆H₆O₂ ⇌ [As(C₆H₄O₂)(OH)] + 2 H₂O", "what": "Exchange of hydroxide, oxide or water for C₆H₆O₂, to give As(III) with 1 × catecholate, at a net charge of 0", "ligand": {"name": "catecholate", "as_a_neutral_molecule": "C₆H₆O₂", "SMILES_without_its_movable_protons,_and_with_its_donors_numbered": "[O-:1]c1ccccc1[O-:2]"}, "about": "An equilibrium in water at 25 °C and infinite dilution, of the sort that decides what wet etches, cleans and polishes dissolve and keep in solution. A complex here has one central atom, and is given in its lowest form found, with whatever number of bound waters that has. Ions and ligands are crossed to fill series, so many of these species would really precipitate, polymerise or react further, or form too slowly to be seen, and none of that is considered.", "series": ["Exchange of hydroxide, oxide or water for C₆H₆O₂, to give M(III) with 1 × catecholate, at a net charge of 0", "Exchange of hydroxide, oxide or water for L, with a charge of 0, to give As(III) with 1 × L, at a net charge of 0", "Exchange of hydroxide, oxide or water for C₆H₆O₂, to give As(III) with n × catecholate, at a net charge of 0", "Exchange of hydroxide, oxide or water for C₆H₆O₂, to give As(III) with 1 × catecholate, at a net charge of q"], "method": {"solvent": "There are two models of the water, both inside a continuum. The fuller one gives each solute 12 explicit outer waters, beyond any that are bound to its centre. The other has no outer waters. The continuum has no hydrogen bonds, and hydrates small or highly charged ions too weakly, so without outer waters a reaction that neutralises charge is often too favourable by many powers of ten.", "structures": "The learned potential OrbMol-v2, with a cheap continuum and corrections from DFT, searched the number of bound waters, the donors, the protons' places, the shape and the conformation. The lowest forms were then relaxed in B3LYP-D4 by PySCF, in C-PCM water with SMD's radii, with def2-SVP on H to F, def2-TZVP on heavier atoms (less the main groups' f functions), and diffuse functions on N, chalcogens and halogens. They were ranked by their free energy in ωB97M-V, the main method, less 8 kJ/mol for each bound water, which is our estimate of its gain from outer waters. The lowest was given outer waters, as were any close second and any likely form with one or two more bound waters, which may last only among outer ones. The lowest of those was then taken, by that method and the potential's vibrations, or by DFT's own where those were in doubt. It's used in every method. The model with no outer waters uses the form from which that cluster was begun, which needn't be its own lowest. Except under its clusters, a species is described below as it is with no outer waters.", "outer_waters": "The learned potential searched about 250 arrangements of the outer waters on that form, and B3LYP-D4 relaxed the whole of the likeliest cluster in which the solute keeps its protons and ligands. Its vibrations are from one-sided differences of DFT's forces, less the potential's estimate of their anharmonic error. A solute X has the chemical potential of X(H₂O)₁₂, less that of (H₂O)₁₂ at a twelfth of the liquid's concentration. One minimum so stands for the liquid's many arrangements. Bound waters may come off as it relaxes, which leaves more than 12 outer ones, and those further ones are subtracted at water's own chemical potential. The solute's conformation isn't searched again among the waters, so it may keep an inner hydrogen bond that they would really open. A free ligand, or an ion with only water's ligands, usually has the mean of two or three independent searches. Any CCSD(T) value with outer waters is ωB97M-V's, plus what CCSD(T) changes in the reaction without them, in which each proton is for this counted as H₃O⁺ less H₂O. There is none if a species has another form among the waters.", "free_energies": "All methods share the terms for nuclear motion: a rigid rotor with B3LYP-D4's unscaled harmonic vibrations, from differences of its forces, with Grimme's free-rotor entropy for modes under about 100 cm⁻¹. Small imaginary wavenumbers, which waters' nearly free turns often give, count as real. The terms include the spin's multiplicity and the symmetry number, which for a complex and its clusters is that of its donors on the nearest ideal polyhedron, halved if it's chiral and its ligand isn't. A linear complex has the whole molecule's, if that is larger. Other forms, conformers and orbital degeneracy aren't counted. Solutes are at 1 mol/L, and water is the pure liquid.", "energies": "Final energies are single points by PySCF, in the def2-TZVPD basis with density fitting, in SMD's continuum of water at 25 °C, with SMD18's radii for Br and I and at least 2 Å for each metal. Elements past Kr have def2's scalar-relativistic core potentials, and there is no other relativity, no spin–orbit coupling and no counterpoise correction. The second continuum is C-PCM, with 1.2 times the van der Waals radii (1.32 Å for H, and at least 2.4 Å for metals) and no surface tensions. The values in a vacuum are on the same structures. There most ions with two or more negative charges don't bind their last electrons, which only the basis holds in. CCSD(T) is a composite estimate of its basis limit in a vacuum, with ωB97M-V's solvation energy added: Hartree–Fock in quadruple zeta, MP2's correlation extrapolated from triple and quadruple zeta (both by PySCF), and Psi4's DLPNO-CCSD(T) less its local MP2 in triple zeta, with its normal cut-offs, but for a tight one on pairs and looser ones on triples. The bases are jun-cc-pV(n+d)Z for H, B to F and Al to Cl, cc-pwCVnZ for the d block, and aug-cc-pwCVnZ less its highest diffuse shell for the heavier p block, with core potentials from Cu on. The d block's outer cores and the heavier p block's d shells are correlated, and other cores are frozen. On 14 small reactions of ours, the local approximation was 0.014 eV (0.6% of their mean size) from canonical CCSD(T) on average, and at most 0.04 eV (3%), and bound every complex a little too weakly.", "water": "With outer waters, a water molecule's chemical potential is the step from (H₂O)₁₂ to (H₂O)₁₃, by the means of about 16 searches of each. Without them, it's that of one molecule in the continuum, at 55.34 mol/L.", "properties": "Charges, spins and Wiberg's bond orders are of ωB97M-V's orbitals in SMD, in intrinsic atomic orbitals that are built on the free atoms' Hartree–Fock orbitals. The frontier levels are that calculation's too, where the lowest empty one is often a diffuse state, and the dipole is about the centre of mass.", "tests": "Of 464 species that were searched again with twice the starts, 13 came out over 14 kJ/mol lower with outer waters, which is 2.5 powers of ten in a constant, and 13 as much higher. The largest fall was 25 kJ/mol. Of 925 searches of outer waters on ions that had several, 1 ended over 25 kJ/mol above their middle one, or the lower of two. Such a stray is left out, but wouldn't be noticed in a complex with a ligand, which nearly always has only one. In 189 reactions with no outer waters, ωB97M-V/def2-QZVPPD was 2.9 kJ/mol from the main method on average (4.2% of their free energies' mean size). In 189 reactions with no outer waters, ωB97M-V by Psi4 was 0.9 kJ/mol from the main method on average (1.3% of their free energies' mean size).", "runs": "The runs below include those on rival forms, whose warnings needn't apply to the forms that are used."}, "doubts": ["Some of these results are doubtful; see the notes after them."], "results": [{"model": "with 12 outer waters", "equation": "[As(OH)₃] + C₆H₆O₂ ⇌ [As(C₆H₄O₂)(OH)] + 2 H₂O", "known_error": "We found too few measured constants of this sort to check it. As a rough guide, this is the check of our binding constants. Against 553 binding constants that were measured, or follow from measured constants, ωB97M-V's values with 12 outer waters were 2.5 powers of ten off on average (50% of their mean size), with a mean error of +1.8.", "scatter": "Independent searches of one solute's outer waters scatter by about 6 kJ/mol, which here is a standard deviation of about 1.3 in the value.", "log₁₀ K of exchange": {"ωB97M-V": -1.0, "PBE0-D3(BJ)": -1.4, "r²SCAN-D4": -2.5, "CCSD(T)": 0.1}, "agreement": "The 4 methods differ in sign, and span 2.6, or 260% of ωB97M-V's value. They share the structures and the model of the water, whose errors aren't in that spread."}, {"model": "with no outer waters", "equation": "[As(OH)₃] + C₆H₆O₂ ⇌ [As(C₆H₄O₂)(OH)] + 2 H₂O", "known_error": "We found too few measured constants of this sort to check it. As a rough guide, this is the check of our binding constants. Against 553 binding constants that were measured, or follow from measured constants, ωB97M-V's values with no outer waters were 9.3 powers of ten off on average (185% of their mean size), with a mean error of +9.3.", "log₁₀ K of exchange": {"ωB97M-V": 1.1, "PBE0-D3(BJ)": 0.8, "r²SCAN-D4": 0.5, "LC-ωPBE-D3(BJ)": 1.2, "CCSD(T)": 2.3}, "agreement": "The 5 methods agree in sign, and span 1.8, or 164% of ωB97M-V's value. They share the structures and the model of the water, whose errors aren't in that spread.", "in_another_continuum": {"ωB97M-V in C-PCM": 0.5}}], "free_energy's_parts_kJ_per_mol": {"ωB97M-V energy in a vacuum": 5.2, "ωB97M-V SMD solvation": -0.9, "B3LYP-D4 nuclear motion, with spin and symmetry": -10.9, "total with no outer waters": -6.5, "ωB97M-V change to the model with outer waters": 12.5, "total with 12 outer waters": 6.0}, "species": [{"species": "[As(OH)₃]", "spin": "singlet", "coordination_number": 3, "shape": "trigonal pyramidal", "bonds_to_the_centre": [{"donor": "OH", "B3LYP-D4_lengths_Å": [1.812, 1.813, 1.828], "ωB97M-V_bond_orders": [0.8, 0.8, 0.78]}], "ωB97M-V_charges_e": {"As": 1.37, "OH, on average": -0.46}, "most_positive_proton": {"on": "O", "ωB97M-V_charge_e": 0.409, "B3LYP-D4_bond_length_Å": 0.972}, "ωB97M-V_levels_eV": {"highest filled": -9.867, "lowest empty": 1.275}, "ωB97M-V_dipole_D": 6.51, "ωB97M-V_SMD_solvation_energy_kJ_per_mol": -93.2, "CCSD_T1_diagnostic": 0.0151, "B3LYP-D4_zero_point_energy_kJ_per_mol": 103.4, "B3LYP-D4_symmetric_stretch_of_the_bonds_to_the_centre_cm⁻¹": 636, "symmetry_number": 3, "searched": {"relaxations by the learned potential": 264, "constitutions ranked by DFT": 7, "forms that DFT began to relax": 8}, "its_clusters_with_outer_waters": [{"hydrogen_bonds_given_to_the_outer_waters": 3, "hydrogen_bonds_taken_from_them": 4, "ωB97M-V_charge_on_them_e": 0.0, "B3LYP-D4_bonds_to_the_centre_Å": {"OH": [1.79, 1.818, 1.839]}, "ωB97M-V_chemical_potential_less_that_with_no_outer_waters_kJ_per_mol": 15.4}, {"hydrogen_bonds_given_to_the_outer_waters": 3, "hydrogen_bonds_taken_from_them": 3, "ωB97M-V_charge_on_them_e": 0.01, "B3LYP-D4_bonds_to_the_centre_Å": {"OH": [1.804, 1.807, 1.829]}, "ωB97M-V_chemical_potential_less_that_with_no_outer_waters_kJ_per_mol": 18.3}, {"hydrogen_bonds_given_to_the_outer_waters": 3, "hydrogen_bonds_taken_from_them": 4, "ωB97M-V_charge_on_them_e": -0.03, "B3LYP-D4_bonds_to_the_centre_Å": {"OH": [1.805, 1.807, 1.829]}, "ωB97M-V_chemical_potential_less_that_with_no_outer_waters_kJ_per_mol": 13.8}]}, {"species": "C₆H₆O₂", "spin": "singlet", "the_ligands'_movable_protons_are_on": {"phenolic O": 2}, "most_positive_proton": {"on": "O", "ωB97M-V_charge_e": 0.426, "B3LYP-D4_bond_length_Å": 0.97}, "ωB97M-V_most_negative_donor's_charge_e": -0.57, "ωB97M-V_levels_eV": {"highest filled": -8.312, "lowest empty": 1.026}, "ωB97M-V_dipole_D": 3.54, "ωB97M-V_SMD_solvation_energy_kJ_per_mol": -33.1, "CCSD_T1_diagnostic": 0.0114, "B3LYP-D4_zero_point_energy_kJ_per_mol": 284.4, "symmetry_number": 1, "searched": {"relaxations by the learned potential": 132, "constitutions ranked by DFT": 1, "forms that DFT began to relax": 2}, "its_clusters_with_outer_waters": [{"hydrogen_bonds_given_to_the_outer_waters": 2, "hydrogen_bonds_taken_from_them": 3, "ωB97M-V_charge_on_them_e": 0.05, "ωB97M-V_chemical_potential_less_that_with_no_outer_waters_kJ_per_mol": 5.6}, {"hydrogen_bonds_given_to_the_outer_waters": 2, "hydrogen_bonds_taken_from_them": 3, "ωB97M-V_charge_on_them_e": 0.03, "ωB97M-V_chemical_potential_less_that_with_no_outer_waters_kJ_per_mol": 10.7}, {"hydrogen_bonds_given_to_the_outer_waters": 2, "hydrogen_bonds_taken_from_them": 3, "ωB97M-V_charge_on_them_e": 0.04, "ωB97M-V_chemical_potential_less_that_with_no_outer_waters_kJ_per_mol": 4.7}]}, {"species": "[As(C₆H₄O₂)(OH)]", "spin": "singlet", "coordination_number": 3, "shape": "trigonal pyramidal", "bonds_to_the_centre": [{"donor": "phenolic O of C₆H₄O₂", "B3LYP-D4_lengths_Å": [1.851, 1.852], "ωB97M-V_bond_orders": [0.73, 0.73]}, {"donor": "OH", "B3LYP-D4_lengths_Å": [1.81], "ωB97M-V_bond_orders": [0.82]}], "ωB97M-V_charges_e": {"As": 1.41, "C₆H₄O₂": -0.98, "OH": -0.43}, "most_positive_proton": {"on": "O", "ωB97M-V_charge_e": 0.417, "B3LYP-D4_bond_length_Å": 0.973}, "ωB97M-V_levels_eV": {"highest filled": -8.299, "lowest empty": 1.122}, "ωB97M-V_dipole_D": 4.29, "ωB97M-V_SMD_solvation_energy_kJ_per_mol": -65.5, "CCSD_T1_diagnostic": 0.0143, "B3LYP-D4_zero_point_energy_kJ_per_mol": 264.4, "symmetry_number": 1, "searched": {"relaxations by the learned potential": 176, "constitutions ranked by DFT": 12, "forms that DFT began to relax": 8}, "other_forms": [{"form": "[As(C₆H₅O₂)(OH)₂]", "spin": "singlet", "shape": "trigonal pyramidal", "donors": {"phenolic O of C₆H₅O₂": 1, "OH": 2}, "the_ligands'_movable_protons_are_on": {"phenolic O": 1}, "free_energy_above_it_with_no_outer_waters_kJ_per_mol": {"ωB97M-V": 22.5, "PBE0-D3(BJ)": 20.7, "r²SCAN-D4": 19.9, "LC-ωPBE-D3(BJ)": 24.6}}], "B3LYP-D4_harmonic_wavenumbers_cm⁻¹": "90 103 174 243 278 312 339 360 458 566 572 574 593 643 672 752 761 815 865 875 957 989 1001 1035 1107 1147 1186 1264 1283 1378 1485 1505 1643 1645 3184 3194 3204 3208 3752", "B3LYP-D4_atoms_Å": "As 0.000 0.000 0.000; O 0.228 1.825 0.216; C 0.098 2.193 1.528; C 0.314 3.480 2.008; C 0.130 3.722 3.378; C -0.260 2.690 4.240; C -0.476 1.392 3.752; C -0.295 1.157 2.393; O -0.488 -0.055 1.786; H 0.617 4.275 1.323; H 0.293 4.728 3.771; H -0.399 2.892 5.304; H -0.781 0.577 4.412; O 1.737 -0.420 0.292; H 2.018 -1.089 -0.357", "its_clusters_with_outer_waters": [{"hydrogen_bonds_given_to_the_outer_waters": 1, "hydrogen_bonds_taken_from_them": 4, "ωB97M-V_charge_on_them_e": -0.12, "B3LYP-D4_bonds_to_the_centre_Å": {"phenolic O of C₆H₄O₂": [1.85, 1.868], "OH": [1.796]}, "ωB97M-V_chemical_potential_less_that_with_no_outer_waters_kJ_per_mol": 17.3}], "the_first_cluster's_B3LYP-D4_atoms_Å": "As 0.000 0.000 0.000; O 0.346 1.615 0.832; C -0.016 1.575 2.155; C 0.312 2.555 3.086; C -0.126 2.387 4.409; C -0.871 1.262 4.779; C -1.199 0.276 3.836; C -0.765 0.447 2.526; O -1.014 -0.436 1.507; H 0.896 3.426 2.781; H 0.123 3.146 5.154; H -1.204 1.145 5.813; H -1.777 -0.609 4.108; O 1.534 -0.711 0.608; H 1.747 -1.609 0.216; O 2.261 -3.152 -0.186; H 1.389 -3.509 -0.483; H 2.342 -3.442 0.751; O 3.943 0.588 0.306; H 3.645 1.484 0.013; H 3.086 0.138 0.484; O 4.800 0.347 2.901; H 4.826 1.213 3.335; H 4.570 0.539 1.957; O 4.008 -1.477 -1.651; H 4.136 -0.726 -1.031; H 3.489 -2.130 -1.135; O 2.078 -3.540 2.555; H 2.306 -2.652 2.940; H 2.411 -4.204 3.177; O 2.596 2.896 -0.397; H 2.323 2.690 -1.324; H 1.836 2.588 0.135; O -0.344 -3.868 -0.665; H -0.557 -3.703 0.286; H -0.569 -4.797 -0.821; O 1.789 2.217 -2.942; H 0.850 2.433 -3.047; H 1.837 1.231 -3.036; O 1.954 -0.500 -3.175; H 2.110 -0.770 -4.092; H 2.724 -0.862 -2.664; O -0.634 -3.189 2.002; H -0.728 -2.220 1.884; H 0.310 -3.330 2.252; O 2.354 -0.949 3.281; H 3.241 -0.521 3.253; H 1.967 -0.739 2.404; O -2.122 -3.659 4.299; H -1.585 -3.311 5.027; H -1.579 -3.497 3.492"}], "notes_on_the_results": {"doubts": ["[As(OH)₃]: In a cluster with outer waters: It has an imaginary wavenumber of 101i cm⁻¹, which was counted as real, so it may not be a minimum."]}, "run_times": ["a search by a learned potential (OrbMol-v2, with a cheap continuum), with single points by B3LYP-D4 in C-PCM water in PySCF, 3 runs (3 to 14 atoms): 18 to 140 s each on 8 vCPUs (AMD EPYC).", "relaxation of the likeliest forms by B3LYP-D4 in C-PCM water, in PySCF, 4 runs (3 to 14 atoms): 17 to 152 s each on 4 vCPUs (AMD EPYC).", "a search by a learned potential (OrbMol-v2, with a cheap continuum), with single points and forces by B3LYP-D4 in C-PCM water in PySCF, 2 runs (10 to 21 atoms): 76 to 497 s each on 8 vCPUs (AMD EPYC).", "vibrations by B3LYP-D4 in C-PCM water, in PySCF, 3 runs (3 to 14 atoms): 5 to 352 s each on 4 vCPUs (AMD EPYC).", "def2-TZVPD single points in PySCF, in four functionals in SMD water, and in ωB97M-V also in C-PCM and a vacuum, 11 runs (3 to 18 atoms): 11 to 779 s each on 4 vCPUs (AMD EPYC, Intel Xeon).", "a search for forms with more bound waters by a learned potential (OrbMol-v2, with a cheap continuum), with single points by B3LYP-D4 in C-PCM water in PySCF, 2 runs (10 to 18 atoms): 20 to 45 s each on 8 vCPUs (AMD EPYC).", "a search of outer waters by a learned potential (OrbMol-v2, with a cheap continuum), 8 runs (43 to 54 atoms): 624 to 1,308 s each on 32 vCPUs (AMD EPYC, Intel Xeon).", "relaxation with outer waters by B3LYP-D4 in C-PCM water, in PySCF, 8 runs (43 to 54 atoms): 388 to 1,264 s each on 16 vCPUs (AMD EPYC).", "vibrations with outer waters by B3LYP-D4 in C-PCM water, in PySCF, 11 runs (43 to 51 atoms): 1,084 to 2,399 s each on 32 vCPUs (AMD EPYC, Intel Xeon).", "def2-TZVPD single points in PySCF, in three functionals in SMD water, 6 runs (43 to 50 atoms): 483 to 996 s each on 16 vCPUs (AMD EPYC, Intel Xeon).", "relaxation of the likeliest forms by B3LYP-D4 in C-PCM water, in PySCF (21 atoms): 752 s on 8 vCPUs (AMD EPYC).", "vibrations by B3LYP-D4 in C-PCM water, in PySCF, 2 runs (15 to 18 atoms): 182 to 241 s each on 16 vCPUs (AMD EPYC).", "def2-TZVPD single points in PySCF, in three functionals in SMD water, 2 runs (51 to 54 atoms): 643 to 772 s each on 32 vCPUs (AMD EPYC)."]}